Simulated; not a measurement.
{"formula": "Ba2Au4Sn3Sb", "space_group": "P-4m2", "property": "Mössbauer parameters", "of": {"nucleus": "119Sn"}, "method": {"name": "r²SCAN", "program": "dft", "known_error": "In our tests its isomer shifts missed 27 measured ones by 0.12 mm/s on average, and its splittings were typically a quarter off, and too large for tin(II)."}, "notes": ["The parameters are for atoms at rest. Velocities are for the γ ray of 23.87 keV. The splitting has the sign of eQVzz, for the excited level's tabulated quadrupole moment Q of −132 mb (Stone, IAEA, INDC(NDS)-0833, 2021). A site's number counts its element's sites in the structure's order.", "The isomer shift is against CaSnO₃ or SnO₂, from the density at the nucleus by a straight line that is fitted to the measured shifts of 27 sites. How well it ranks similar crystals hasn't been tested.", "Spin–orbit coupling is left out, which can move the gradients at and beside Au, Sn and Sb. In our tests it moved some heavy elements' by next to nothing, and Bi's in Bi₂Se₃ by over half.", "Where the asymmetry is near 1, the signs and Vzz's axis say little."], "structure": {"cell": {"a": 4.879, "c": 11.147}, "sites": [["Ba", "2g", 0, 0.5, 0.2428], ["Au", "1a", 0, 0, 0], ["Au", "1b", 0.5, 0.5, 0], ["Au", "2g", 0, 0.5, 0.6313], ["Sn", "1c", 0.5, 0.5, 0.5], ["Sn", "2g", 0, 0.5, 0.8771], ["Sb", "1d", 0, 0, 0.5]], "relaxed_in": "r²SCAN", "starting_structure": "a calculated one from the Alexandria database"}, "values": {"sites": {"Sn1": {"isomer_shift_mm_per_s": 2.44, "quadrupole_splitting_mm_per_s": 1.37, "Vzz_1e21_V_per_m2": -16.6, "asymmetry": 0, "Vzz_axis": "along c"}, "Sn2": {"isomer_shift_mm_per_s": 1.94, "quadrupole_splitting_mm_per_s": 0.15, "Vzz_1e21_V_per_m2": -1.6, "asymmetry": 0.91, "Vzz_axis": "at right angles to c"}}, "mean_isomer_shift_mm_per_s": 2.11}, "ground_state": {"method": "r²SCAN", "program": "dft", "energy_above_hull_meV_per_atom": 29, "magnetic_order": "none"}, "notes_on_the_results": {"notes": ["At Sn2, a coarser mesh of k-points changes the quadrupole splitting by 0.03 mm/s.", "By Löwdin's projections, Sn1's valence shell holds 1.63 s and 2.72 p electrons, of which the p orbital along the axis of Vzz holds 1.06 electrons, and the two across it 0.83 each on average; Sn2's valence shell holds 1.51 s and 2.98 p electrons, of which the p orbital along the axis of Vzz holds 1.01 electrons, and the two across it 0.99 each on average. These counts move charge from anions to cations, so they compare only between sites with like neighbours, and to about 0.03 electron. In our tests such counts followed large changes of a gradient, but not always those of about 10%. In a few test crystals an s electron was worth about +3.6 mm/s of shift, and a p electron −0.4."]}, "run_times": {"this_property": ["r²SCAN single point with electric field gradients (10 atoms, 1,440 k-points): 31 s on 16 vCPUs (AMD EPYC).", "r²SCAN single point with electric field gradients (10 atoms, 648 k-points): 53 s on 4 vCPUs (AMD EPYC).", "r²SCAN single point (10 atoms, 300 k-points): 47 s on 4 vCPUs (AMD EPYC).", "Together these used 15 vCPU-minutes."]}}